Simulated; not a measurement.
{"formula": "Sc3CrO6", "space_group": "R-3", "property": "the optical frequencies, with the atoms that move in each", "method": {"name": "lattice dynamics at Γ, starting from the crystal as relaxed in vdW-DF3-opt2", "program": "VASP 6.6.1", "run_in": "vdW-DF3-opt2", "as_run": ["VASP calculated the vibrations at Γ from displacements in vdW-DF3-opt2, for the relaxed crystal, in its magnetic order."], "in_general": "The harmonic frequencies at the zone centre of the primitive cell are calculated in the ground state's own method and magnetic order, for a metal or an insulator. They leave out the longitudinal shift, anharmonicity and the rest of the zone, so they can't show that a crystal is stable. Against 15 or more crystals' measurements, r²SCAN's and HSE06's highest frequency was typically 2 or 3% off, more if soft. Our DFT code gives the force constants, or VASP the forces on displaced atoms, from which our own scripts take them. The scripts impose the crystal's symmetry and the acoustic sum rule, and find the modes."}, "notes": ["VASP calculated the vibrations at Γ from displacements in vdW-DF3-opt2, for the relaxed crystal, in its magnetic order."], "values": {"lowest_optical_vibration_at_Γ_in_cm⁻¹": 160, "highest_vibration_at_Γ_without_the_longitudinal_shift_in_cm⁻¹": 677}, "structure": {"cell": {"a": 8.765, "c": 10.193}, "sites": [["Sc", "18f", 0.043, 0.2674, 0.2044], ["Cr", "3a", 0, 0, 0], ["Cr", "3b", 0, 0, 0.5], ["O", "18f", 0.0243, 0.2083, 0.4007], ["O", "18f", 0.0275, 0.1868, 0.8788]], "relaxed_in": "vdW-DF3-opt2", "starting_structure": "a calculated one from the Alexandria database"}, "notes_on_the_results": {"notes": ["Optical vibrations at Γ in cm⁻¹, each with the element that has the largest share of its kinetic energy: 160 (×2, 57% Sc), 168 (50% Sc), 207 (89% Sc), 216 (×2, 42% Cr), 228 (×2, 85% Sc), 236 (65% Sc), 246 (91% Sc), 265 (×2, 51% Sc), 276 (63% Cr), 305 (×2, 37% O), 310 (×2, 63% O), 320 (58% O), 323 (61% O), 324 (×2, 44% O), 343 (67% O), 349 (×2, 55% O), 366 (×2, 61% O), 376 (83% O), 380 (×2, 62% Sc), 392 (×2, 62% O), 393 (76% O), 393 (93% O), 412 (×2, 86% O), 417 (66% O), 421 (×2, 60% O), 423 (79% O), 440 (97% O), 460 (58% O), 462 (×2, 77% O), 505 (×2, 92% O), 518 (75% O), 524 (×2, 89% O), 558 (×2, 99% O), 581 (96% O), 616 (×2, 91% O), 622 (×2, 97% O), 645 (96% O), 677 (98% O). In a polar crystal these are the transverse frequencies.", "Each element's frequency in cm⁻¹, if one of its atoms moved in every primitive cell, all in step, with the other atoms held, as a root mean square over sites and directions: Sc 302, Cr 331 and O 453. The root mean square of all the frequencies at Γ, with the three acoustic ones as zero, is 402 cm⁻¹."]}, "run_times": {"this_calculation": ["VASP, vdW-DF3-opt2 forces in one displaced cell for Γ phonons, 20 runs (20 atoms, 81 k-points, spin-polarised): 7.8 to 12 min each on 16 vCPUs, summing to 3.3 h."]}}